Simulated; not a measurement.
{"formula": "YTaO4", "space_group": "P2_1/c", "property": "surface energy and band edges", "of": {"face": "(0 0 1)", "termination": "O, with O at 0.36 Å and YTa at 1.00 Å beneath it as cut"}, "method": {"name": "r²SCAN on a slab, with HSE06 for the band edges that are marked so", "program": "dft", "known_error": "In our tests on ten faces, ionisation energies were on average 0.4 eV off in HSE06 and 0.8 in r²SCAN, and up to 1.1 and 1.7 too low (MgO), and seven faces' affinities 0.3 and 0.4 eV off on average, and up to 0.9 and 1.2; the surface energy is untested."}, "notes": ["The band edges are the crystal's own, and leave out the face's states in the gap.", "The cut breaks 6.9 Ta–O (2.02 Å) and 6.9 Y–O (2.23 Å) bonds per nm², for the two new faces together.", "The slab is bare and stoichiometric. A learned potential (PET-OMat) chose its cut and starting positions, from which r²SCAN relaxed it, with its middle held. A reconstruction may have been missed.", "The values leave out spin–orbit coupling.", "The remaining notes are on the crystal's structure and ground state.", "In a wide-gap oxide of Ti, V, Nb, Ta, Mo or W, the gap in r²SCAN is typically 0 to 15% below the measured edge of absorption, by our tests."], "caution": "The crystal's structure or ground state is in some doubt; see the notes after the results.", "values": {"surface_energy_J_per_m2": 1.27, "ionisation_energy_eV": 6.61, "electron_affinity_eV": 3.35, "ionisation_energy_hse06_eV": 7.34, "electron_affinity_hse06_eV": 3.04, "gap_at_face_eV": 3.09, "filled_surface_states_above_valence_top_eV": 0.18, "tensile_surface_stress_averaged_over_directions_N_per_m": 0.7, "outer_atoms_move_out_from_slab_middle_A": {"O": -0.21}}, "structure": {"cell": {"a": 5.847, "b": 4.958, "c": 5.769, "beta": 110.11}, "sites": [["Y", "2a", 0, 0, 0], ["Ta", "2d", 0.5, 0, 0.5], ["O", "4e", 0.1766, 0.1584, 0.3821], ["O", "4e", 0.3793, 0.715, 0.6844]], "relaxed_in": "r²SCAN", "starting_structure": "a calculated one from the Alexandria database", "slab": {"atoms": 36, "thickness_A": 16.3, "surface_cell": {"a": 4.96, "b": 5.85, "gamma": 90.0}}}, "ground_state": {"method": "r²SCAN", "program": "dft", "energy_above_hull_meV_per_atom": 83, "magnetic_order": "none"}, "notes_on_the_results": {"notes": ["The remaining notes are on the crystal's structure and ground state.", "The crystal lies 83 meV per atom above another structure of this formula, a measured one (COD 1535553) in space group P2/c."]}, "run_times": {"this_property": ["The learned potential PET-OMat, first guess at the structure, which DFT may not use (12 atoms): 13 s on 4 vCPUs (AMD EPYC).", "The learned potential PET-OMat, screening and relaxations of candidate slabs, 3 runs (at most 128 atoms): from 40 s (1 face) to 11 min (12 faces) on 16 vCPUs, summing to 13 min.", "r²SCAN relaxation in a fixed cell, 6 runs (cell with vacuum): from 9 s (24 atoms, 12 k-points, 6 steps) to 50 s (60 atoms, 9 k-points, 8 steps) on 16 vCPUs, summing to 2.5 min.", "r²SCAN single point, 5 runs (cell with vacuum): from 13 s (36 atoms, 12 k-points) to 52 s (60 atoms, 16 k-points) on 16 vCPUs, summing to 2.3 min.", "r²SCAN single point, 7 runs: from 16 s (12 atoms, 84 k-points) to 69 s (36 atoms, 9 k-points, cell with vacuum) on 4 vCPUs (Intel Xeon), summing to 4.4 min.", "r²SCAN single point with band energies, 3 runs (cell with vacuum): from 43 s (36 atoms, 20 k-points, bands at 28 k-points) to 77 s (60 atoms, 12 k-points, bands at 20 k-points) on 16 vCPUs, summing to 2.8 min.", "r²SCAN single point with band energies, 2 runs (12 atoms, bands at 1 k-point): 8 s (36 k-points) and 9 s (75 k-points) on 4 vCPUs (Intel Xeon).", "HSE06 single point, 4 runs: from 6 s (12 atoms, 36 k-points) to 42 s (36 atoms, 9 k-points, cell with vacuum) on 16 vCPUs, summing to 1.8 min.", "Together these used 6.3 vCPU-hours.", "These runs were for 3 cuts of its faces together."]}}